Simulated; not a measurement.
{"step": "Ni(iPr-dad)2* → Ni(iPr-dad)* + iPr-dad*", "covered_by": "Ni*, 12 in the cell, or 7.8 a nm²", "abbreviations": {"iPr-dad": "1,4-diisopropyl-1,4-diazabutadiene, C8H16N2"}, "face": "NiSi(111)", "about": "Part of a network of reactions for the thermal atomic layer deposition of NiSi on itself. The slab was cut from the crystal at rev-vdW-DF2's lattice (a = 5.156, b = 3.364, c = 5.600 Å), and is 8.2 Å thick, with its lowest 57% of atoms held and Ni and Si outermost. In rev-vdW-DF2 it had the lowest surface energy, by only 1 to 3%, of 39 endings of 9 low-index faces that aren't polar, each in its smallest cell, at chemical potentials midway between those of the film's equilibria with its two neighbouring solids. In rev-vdW-DF2's tests of this slab with Cl, CO and an adatom, a finer k-mesh than the energies' moved an energy of adsorption by up to 0.01 eV (0.8%), a wider cell (where the site was the same) by 0.009 eV (0.7%), and more held layers by 0.03 eV (2.3%), where the percentages are of those energies' mean size.", "method": "Plane-wave PAW DFT in our DFT code. rev-vdW-DF2 made the structures and vibrations, from starts that learned potentials proposed, and r²SCAN+rVV10, optB88-vdW and RPBE are single points on those structures. optB88-vdW is close kin to rev-vdW-DF2, so their agreement shows little. RPBE has no dispersion, so it binds large fragments too weakly, to the slab and to each other. A star marks what is adsorbed. Energies are electronic, with no zero-point energy unless they say so. PET-MAD ran with D3 dispersion. The slab is Ni56Si64, with its lowest 68 atoms held, in a cell of 1.54 nm² by 30 Å, with a dipole correction. Its k-mesh is 2×2 shifted for structures and 3×3 shifted for energies, which are extrapolated from a Gaussian smearing of 0.2 eV. Each energy had a search for lower electronic states. rev-vdW-DF2's also tested for a magnet, and the other methods have spin only where it found one. But r²SCAN+rVV10, which favours magnets, was tried with spin on this layer in any case. In a bond or a structure the slab's atoms are marked (s) and the layer's (l), and z is from the slab's highest atom under the layer alone. Atoms count as bonded within 1.22 times the sum of their covalent radii plus 0.1 Å, and hollows of different stacking aren't told apart. Wavenumbers are with the slab held still, so by the reduced mass the stretch of a bond to one of its atoms is too low, by up to about half where that atom is much the lighter. The layer is held still too, so the stretch of a heavy atom's bond to one of its light atoms can be several times too low. The layer serves as the surface. Its atoms stay near their places in the lowest arrangement found in which all touch the slab, and none of the slab's moves by over about 1.8 Å. Each energy is taken against that layer alone. Whatever the equation names is added to the whole layer. Whether such a layer would form, or last at a process's temperature, isn't tested here. Each reactant and product is at its lowest found, in a cell of its own with the whole layer.", "the_layer_alone_in_rev-vdW-DF2": {"copies_by_their_bonds": {"Ni to 4 Ni and 4 Si": 4, "Ni to 1 Ni and 4 Si": 4, "Ni to 2 Ni and 3 Si": 4}, "contacts_of_bonding_length_between_copies": {"Ni–Ni": 12}, "it_rebuilds_the_face": "It moves atoms of the slab by up to about 1.1 Å."}, "search": "The learned potential PET-MAD began 32 scans, and refined the lowest. DFT tried 1 of its lowest paths, and a lower one may exist. Moves between sites are taken to be faster than the step.", "known_errors": ["Against 15 barriers of small molecules on Ru, Rh, Ir and NiAl, derived from measurements (three are those of functionals that match molecular beams, one of them RPBE), the mean absolute error was 0.41 eV (46% of the mean size) in rev-vdW-DF2, 0.50 (55%) in r²SCAN+rVV10, 0.35 (39%) in optB88-vdW and 0.16 (18%) in RPBE. On average rev-vdW-DF2 put the 7 from the gas 0.56 eV (77%) too low, the 5 splittings on the surface 0.29 eV (31%) too low and the 3 recombinations 0.28 eV (22%) too high. In rev-vdW-DF2, 29 differences between them of over 0.2 eV (0.87 on average) were 58% off, and 86% had the right sign. So rev-vdW-DF2 missed our pass mark (0.2 eV and 25%, with differences under 50% off and 85% right in sign). RPBE met it. Trends between faces are barely tested. No measured case had a halogen, a precursor or a large ligand, or was on Mo or a silicide.", "In all 26 whole reactions that were checked against tabulated enthalpies (of metal halides, carbonyls and RuO₄), all four methods put the way from the gaseous precursor to the film too far uphill, by a mean 1.6 to 1.9 eV a molecule (47% to 57% of the mean size). Their spread doesn't show this error, and how it's shared among the steps is unknown.", "That check is of clean faces. Among spectators only two values were checked, water's binding among O on Ru and CO's barrier to burning among O on Rh (with 0.44 of a layer, against the measured 0.5), and the mean absolute error was 0.18 eV (20% of the mean size) in rev-vdW-DF2, 0.33 (37%) in r²SCAN+rVV10, 0.18 (21%) in optB88-vdW and 0.27 (30%) in RPBE. These are too few for a pass.", "A lower arrangement may exist. A fragment that is no step's reactant has seldom had such a start.", "Of 161 random states and tops on covered faces, a search twice as long from another seed found one lower by over 0.1 eV for 29 (18%), by 1.12 eV at most, and only a higher one for 25. It found one for 1 of the 2 that had none.", "In 14 random cases with no spin in the narrower cells, VASP's r²SCAN+rVV10 gave the saddles' heights over their two ends within 0.008 eV of this program's on average (1.0% of their mean size), and 0.04 eV at worst."], "outcome": "The top is a saddle that was converged on DFT's forces, with a negative curvature along its mode. DFT relaxations from its two sides gave the structures before and after it. Those could stop at 0.05 eV/Å, so either may be a shelf and no true minimum. It's the highest point of a path of several stages, not all of which DFT followed.", "top_above_the_reactants_eV": {"covered": {"rev-vdW-DF2": 1.18, "r²SCAN+rVV10": 1.19, "optB88-vdW": 1.19, "RPBE": 1.27, "range": "0.09 eV, 7% of their mean size (0.01 eV without RPBE)"}}, "top_above_the_free_molecule_eV": {"covered": {"rev-vdW-DF2": -1.78, "r²SCAN+rVV10": -2.24, "optB88-vdW": -1.9, "RPBE": 1.05, "range": "3.29 eV, 189% of their mean size (0.46 eV without RPBE)", "signs": "differ, but only by RPBE's"}, "clean": {"rev-vdW-DF2": -1.93, "r²SCAN+rVV10": -2.17, "optB88-vdW": -2.13, "RPBE": 0.63}}, "rise_of_the_top_from_the_clean_face_eV": {"rev-vdW-DF2": 0.15, "r²SCAN+rVV10": -0.07, "optB88-vdW": 0.23, "RPBE": 0.42, "range": "0.49 eV, 225% of their mean size (0.30 eV without RPBE)", "signs": "differ"}, "rates": {"about": "By transition-state theory, at kT/h over the highest in free energy of the top and the two sides, with no tunnelling, diffusion or count of equivalent paths. Where two fragments meet, a constant is per site, and is to be multiplied by both coverages. The adsorbate's atoms vibrate harmonically on a rigid slab, with imaginary modes and those under 50 cm⁻¹ raised to that, which understates the entropy of what is loosely bound. They leave out the layer's own vibrations and the entropy of its arrangements. The products apart have no energy here, so no rise to them is counted.", "°C": [200, 300, 400], "forward": {"rev-vdW-DF2_zero_point_change_to_the_top_eV": -0.09, "rev-vdW-DF2_prefactor_over_the_top_at_300_°C_per_s": "3.9e+13", "log10_rate_constant_per_s": {"rev-vdW-DF2": [2.0, 4.1, 5.5], "r²SCAN+rVV10": [1.8, 4.0, 5.5], "optB88-vdW": [1.8, 4.0, 5.5], "RPBE": [1.0, 3.3, 4.9], "range": [1.0, 0.8, 0.6], "range_without_RPBE": [0.2, 0.1, 0.0]}}, "from_the_gas": {"about": "Of an ideal gas that is trapped at every collision, and then either leaves or takes this step, on 15 sites a nm².", "collisions_per_site_and_s_at_10_Pa": [4400.0, 4000.0, 3700.0], "log10_chance_per_collision": {"rev-vdW-DF2": [0.0, 0.0, 0.0], "r²SCAN+rVV10": [0.0, 0.0, 0.0], "optB88-vdW": [0.0, 0.0, 0.0], "RPBE": [-17.1, -15.2, -13.8], "range": [17.1, 15.2, 13.8], "range_without_RPBE": [0.0, 0.0, 0.0]}}}, "in_rev-vdW-DF2": {"apart": {"Ni(iPr-dad)2*": "Ni to 1 Si; N to 1 Ni (×2); C to 1 Ni"}, "along_the_path": {"before": {"eV_against_the_top_on_the_structures_mesh": -0.38, "parting_Ni1–N17_Å": 1.96, "bonded": "Ni to 2 Ni and 1 Si; C to 1 Ni; N to 1 Ni (×2)"}, "top": {"eV_against_the_top_on_the_structures_mesh": 0.0, "parting_Ni1–N17_Å": 2.69, "bonded": "Ni to 3 Ni and 1 Si; C to 1 Ni; N to 1 Ni (×2)"}, "after": {"eV_against_the_top_on_the_structures_mesh": -0.56, "parting_Ni1–N17_Å": 3.92, "bonded": "Ni to 3 Ni and 3 Si; C to 1 Ni; N to 2 Ni; N to 1 Ni"}}, "at_the_top": {"bonds_to_the_slab_Å": {"Ni1–Si(s)": [2.23], "Ni1–Ni(l)": [2.42, 2.55, 2.75], "C15–Ni(l)": [2.03], "N17–Ni(l)": [1.91], "N38–Ni(l)": [1.96]}, "own_bonds_Å": {"C2–C6": 1.53, "C6–C8": 1.52, "C6–N12": 1.47, "N12–C13": 1.28, "C13–C15": 1.47, "C15–N17": 1.39, "N17–C18": 1.49, "C18–C20": 1.52, "C18–C24": 1.53, "C28–C32": 1.52, "C32–C34": 1.53, "Ni1–N38": 2.06, "C32–N38": 1.5, "Ni1–C39": 1.99, "N38–C39": 1.37, "C39–C41": 1.46, "C41–N43": 1.28, "N43–C44": 1.46, "C44–C46": 1.53, "C44–C50": 1.53}, "bader_charge_e": -0.55, "bader_charges_e": {"Ni1": 0.23, "C2": 0.03, "C6": 0.34, "C8": -0.0, "N12": -1.11, "C13": 0.64, "C15": 0.26, "N17": -0.97, "C18": 0.32, "C20": 0.01, "C24": 0.01, "C28": 0.01, "C32": 0.31, "C34": 0.01, "N38": -1.02, "C39": 0.31, "C41": 0.64, "N43": -1.09, "C44": 0.36, "C46": 0.03, "C50": 0.03}, "work_function_eV": {"the_layer_alone": 4.9, "with_it": 3.75}, "wavenumbers_cm-1": "104i 37 45 48 58 62 67 75 85 89 94 101 106 112 115 126 137 147 149 152 187 198 204 211 217 220 224 239 243 251 254 261 280 334 337 353 369 378 382 389 405 417 432 442 471 475 485 507 511 536 549 668 703 769 781 801 803 847 874 878 887 888 893 896 903 912 918 922 923 927 930 947 948 997 1017 1071 1080 1093 1100 1108 1113 1114 1132 1136 1145 1154 1156 1188 1258 1264 1280 1285 1296 1297 1299 1309 1312 1324 1336 1338 1341 1345 1349 1352 1357 1358 1361 1377 1392 1396 1397 1403 1414 1416 1419 1429 1430 1432 1435 1436 1439 1443 1444 1447 1458 1590 1600 2683 2751 2821 2826 2866 2875 2886 2923 2931 2936 2938 2941 2943 2946 2947 2951 2968 2971 2996 3000 3004 3005 3009 3011 3014 3015 3015 3018 3021 3030 3035 3042", "structure_Å": "Ni1 0.00 0.00 1.38; C2 1.80 -4.18 3.65; H3 2.56 -4.97 3.78; H4 2.32 -3.26 3.35; H5 1.31 -4.00 4.62; C6 0.77 -4.60 2.59; H7 1.34 -4.72 1.64; C8 0.16 -5.95 2.95; H9 0.95 -6.71 3.05; H10 -0.41 -5.91 3.89; H11 -0.54 -6.32 2.16; N12 -0.15 -3.49 2.35; C13 -1.42 -3.69 2.45; H14 -1.85 -4.67 2.69; C15 -2.46 -2.66 2.34; H16 -3.24 -2.84 3.10; N17 -2.25 -1.32 2.03; C18 -2.98 -0.39 2.95; H19 -2.66 -0.70 3.96; C20 -2.54 1.04 2.72; H21 -2.90 1.70 3.53; H22 -1.43 1.12 2.70; H23 -2.93 1.43 1.77; C24 -4.51 -0.51 2.86; H25 -4.86 -1.53 3.05; H26 -4.97 0.16 3.60; H27 -4.85 -0.20 1.86; C28 0.95 2.82 2.91; H29 0.02 2.50 3.38; H30 0.78 3.02 1.84; H31 1.27 3.76 3.38; C32 2.04 1.76 3.09; H33 2.04 1.46 4.15; C34 3.42 2.31 2.77; H35 3.43 2.83 1.77; H36 4.19 1.53 2.79; H37 3.69 3.09 3.49; N38 1.77 0.51 2.31; C39 1.14 -0.54 2.93; H40 1.37 -1.54 2.54; C41 0.46 -0.58 4.22; H42 0.08 -1.60 4.44; N43 0.28 0.39 5.04; C44 -0.38 0.10 6.30; H45 -0.80 -0.93 6.29; C46 -1.51 1.10 6.52; H47 -1.12 2.13 6.51; H48 -2.00 0.92 7.49; H49 -2.27 1.02 5.73; C50 0.66 0.18 7.42; H51 1.12 1.18 7.44; H52 1.46 -0.56 7.27; H53 0.19 0.00 8.40; Si(s) 0.82 -1.36 -0.19; Ni(l) 0.37 0.50 -1.30; Ni(l) 2.36 0.27 0.46; Ni(l) -1.90 -0.92 0.20; Ni(l) -3.45 -2.81 0.57"}}, "notes": ["Ni(iPr-dad)2* is bound differently on the clean face (Ni to 1 Si; N to 1 Si (×2); C to 1 Si), so the two faces' values are of unlike states.", "The two faces' tops are bound in unlike ways, so their difference includes a change of path."], "run_times": ["a search for a fragment's layers with the learned potential PET-MAD (157 atoms): 8,563 s on 16 vCPUs (AMD EPYC).", "anneals by molecular dynamics, and relaxations with a learned potential, and not DFT (132 atoms): 110 s on one shared H100.", "relaxations with a learned potential, and not DFT (132 atoms): 2 s on one shared H100.", "rev-vdW-DF2 relaxation of a slab in our DFT code, 4 runs (132 atoms): 207 to 671 s each on 16 vCPUs (AMD EPYC, Intel Xeon).", "rev-vdW-DF2 single point on a slab in our DFT code, with a search for lower electronic states, 3 runs (132 atoms): 88 to 964 s each on 16 vCPUs (AMD EPYC, Intel Xeon).", "a search for a fragment's poses with the learned potential PET-MAD (185 atoms): 2,878 s on 16 vCPUs (AMD EPYC).", "a search for a step's saddles with the learned potential PET-MAD (185 atoms): 4,525 s on 16 vCPUs (Intel Xeon).", "rev-vdW-DF2 search for a saddle and its ends in our DFT code, with the learned potential PET-MAD choosing the steps (185 atoms): 11,503 s on 16 vCPUs (Intel Xeon).", "r²SCAN+rVV10 single point on a slab in our DFT code, with a search for lower electronic states, 2 runs (132 to 185 atoms): 914 to 962 s each on 16 vCPUs (AMD EPYC, Intel Xeon).", "optB88-vdW single point on a slab in our DFT code, with a search for lower electronic states, 2 runs (132 to 185 atoms): 191 to 198 s each on 16 vCPUs (Intel Xeon).", "RPBE single point on a slab in our DFT code, with a search for lower electronic states, 2 runs (132 to 185 atoms): 68 to 131 s each on 16 vCPUs (AMD EPYC, Intel Xeon).", "r²SCAN+rVV10 single point on a slab in our DFT code, with a search for lower electronic states, 2 runs (132 to 185 atoms): 434 to 626 s each on 32 vCPUs (AMD EPYC).", "a run of our DFT code that needed more memory (185 atoms): 345 s on 16 vCPUs (AMD EPYC).", "rev-vdW-DF2 single point on a slab in our DFT code, with a search for lower electronic states (185 atoms): 438 s on 32 vCPUs (AMD EPYC).", "rev-vdW-DF2 force constants of an adsorbate by finite differences in our DFT code, 9 runs (185 atoms): 1,284 to 4,856 s each on 16 vCPUs (AMD EPYC, Intel Xeon)."]}